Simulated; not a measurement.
{"film": "amorphous In₂O₃", "defect": "one added O", "series": "Added O atoms in amorphous In₂O₃, from site to site", "method": "Plane-wave PAW DFT in our DFT code, at the one k-point (¼, ¼, ¼) and at the film's own fixed lattice. r²SCAN found the structures, with the middle of a smooth cutoff at 330 eV in the searches and then at 540 eV. HSE06, DD-PBE0 and HISS are single points at those structures, at 510 eV. DD-PBE0 has 1/ε∞ = 0.243 of exact exchange, by the film's calculated ε∞, and HISS is a double range-separated hybrid. An even number of electrons was relaxed without spin, and then tested for a lower magnetic state in r²SCAN, but in the hybrids only at a peroxide's saddles with a narrow gap. \"HSE06, relaxed\" is no single point, but has each structure converged again in HSE06. At each charge DFT relaxed starting structures about the site. Where a first round of those gave a form of the wanted sort, with an even number of electrons, a learned potential proposed more. The lowest form of that sort was taken, which needn't be the lowest in the cell. Where hops were searched, it then settled, step by step, into any lower minimum that it reaches with its charge kept, either over less than 0.2 eV or, if that minimum is no hop away, by a way no higher than its lowest hop. The film wasn't annealed about it. At −2 the added O is an oxide ion like the rest, and is taken to be the one that is left over when all O are matched to the perfect film's sites by the least movement. At 0 two O are bonded, as a peroxide. The first starts lay within about 3.5 Å of the chosen O, and were followed wherever they relaxed to. The charge −1, which has one hole within 4.2 Å of the added O, was searched from their forms. A single hole counts as trapped if two atoms have at least 0.45 of its spin in r²SCAN, by Hirshfeld's moments. r²SCAN tends to spread a hole, and to distort the film too little about it. It may find none where a hybrid would, and the hybrids' single points may bind one too weakly. That, or a missed form, would make the correlation energy U too low. So a hole was also relaxed in HSE06 directly, with the metals pushed back from one O near the defect, and the spin set there. It began from r²SCAN's lowest minimum, or from the form with no hole, and r²SCAN's starts may include its result. In \"HSE06, relaxed\", levels and comparisons between sites take the lower of the two forms, unless that hole went over 4.2 Å away. Where it's over 0.1 eV the lower, those comparisons leave out the other methods' values that involve this charge, as a film's means always do. They leave out those values in every method where HSE06's hole didn't stay at the defect, and r²SCAN's lies over 0.2 eV above one that spread or went elsewhere. A formation energy has the Fermi level at the same method's conduction edge, counts O from ½O₂ at rest, and has Kumagai and Oba's correction for a charge's images. A level (q/q′) is the Fermi level at which those charges' lowest forms tie. Unless they say otherwise, levels are counted from the same method's conduction edge in the perfect cell, with its atoms at rest, so a positive one is in the band. The valence edge is that cell's highest filled level, and a level under it means that the holes would rather be in the band. Two charges' forms may lie at different places, and what is calculated from both then includes the energy of that move. The edges are from a 2×2×2 mesh through Γ. Electrons that spread over more than a quarter of the atoms are the band's, and give no value. Atoms' charges and spins, lengths and harmonic wavenumbers are r²SCAN's, the last with all but the defect's own atoms held. A free energy adds the ideal gases, those atoms' modes and an O₂'s spin states, less the chosen O's three modes for each O of the film that those atoms include or replace, and no other change in the film's vibrations or edges. To see whether the glass itself had relaxed, each of r²SCAN's forms was undone and relaxed, which can miss a gain. A form one hop away wasn't, and may include one. It's the end of a hop that was recorded, and others may end lower. In, Ga and Zn count as bonded to O, F or N within 2.65, 2.35 and 2.5 Å, and to Cl within 0.35 more. Two anions are bonded within 2.1 Å, or 2.3 with Cl. A metal's count of O leaves out an added O₂. Its bond to O is broken or made if it passes that length by 0.15 Å on both sides. Coordinates are in Å from the middle of the defect's anions, or from the O that has most of a lone hole, as are a form's distances to the chosen site and to other forms. The film's change leaves out any atom that is added or taken out, with its bonds.", "film's_making": "The film is modelled by 7 cubic, periodic and stoichiometric cells of 180 atoms, with no surface and no hydrogen of their own. A learned potential cooled each from a melt, at 30 K/ps from 1,900 to 700 K, at no pressure. Most compositions were cooled more slowly, but those like this one then tend to crystallise. 5 more of this film's cells were dropped for beginning to crystallise. r²SCAN relaxed the cells to zero pressure, though a cube keeps a shear stress of about 1 GPa, and aged them: it put a vacancy (neutral, and +2) or a proton at each O, or a hydride beside each metal atom, relaxed, undid that and relaxed again, and kept any form that was over 0.04 eV lower with no O–O or metal–metal bond. A wider search can still find lower ones. A sputtered or ALD film isn't made so, and its structure may differ.", "known_errors": "At 30 sites of ten such defects in three compositions, r²SCAN's search was repeated with up to twice the starts and other random shakes. Of their 55 forms, 51 kept their energy within 0.05 eV. The other four differed by 0.3 to 0.5 eV (20 to 35% of r²SCAN's mean gap), two each way, so a search can miss a lower form. In cells four times as large, relaxed again in r²SCAN at the lower cutoff and with no new search, 55 formation energies moved by 0.13 eV, and 39 levels by 0.12 (root mean squares; both about 9% of that gap). Those of charged added O, of two holes and of two trapped electrons moved by up to 0.5. At the same structures, 16 r²SCAN levels differed in VASP by 0.04 eV, and 47 formation energies by 0.08 (root mean squares; 3 and 6% of that gap). From each method's conduction edge, 27 two-electron levels of added O, and of N, F or Cl in an O's place, lay on average 0.60 eV higher in r²SCAN than in the RPA with G₀W₀'s edge, and 0.42 higher in HSE06 (20 and 14% of G₀W₀'s gap). DD-PBE0's and HISS's differed from the RPA's by 2 and 4% of it (root mean squares).", "lab_check": "No energy or level of this defect in an amorphous film was compared with a measurement, so those and their trends with composition are unchecked. We found no sound measured energy of a peroxide of In, Ga or Zn. In crystals, the enthalpies of making Li₂O₂, SrO₂ and BaO₂ from their metals' oxides and O₂ were compared with measured ones, at 298 K and with r²SCAN's harmonic modes. HSE06's were too high by 0.29 eV for each added O (a root mean square; 49% of their size), which misses our bar of 0.2 eV, DD-PBE0's by 49%, HISS's by 41% and r²SCAN's by 27%. HSE06's changes between metals were off by 17% of the measured changes, within our bar of 50%. HSE06's gap of amorphous InGaZnO₄ is 21% under measured ones, and DD-PBE0's and HISS's are 8 to 9% over.", "cell": {"atoms": "In72 O108", "side_Å": 13.59, "film's_density_g/cm³": 6.77}, "site": "cell 7, site 91, an O that was chosen at random, apart from its cell's others", "cell's_gap_eV": {"r²SCAN": 1.05, "HSE06": 2.04, "DD-PBE0": 2.67, "HISS": 3.0, "HSE06, relaxed": 2.14}, "calculated_static_permittivity_in_the_correction": 15.9, "charges": [{"charge": "0", "starting_structures": "48", "it_is": "a peroxide ion", "bonds": ["O–O at 1.485 Å"], "its_anions": [{"atom": "O", "its_metals_(and_how_many_O_each_has)": "In at 2.13 Å (4 O)", "Bader_charge_e": -0.68}, {"atom": "O", "its_metals_(and_how_many_O_each_has)": "In at 2.11 Å (5 O), In at 2.17 Å (6 O)", "Bader_charge_e": -0.74}], "from_the_chosen_site_Å": 3.64, "film's_change": {"furthest_move": "O by 0.67 Å", "move_over_0.5_Å": "1 O", "bonds_broken": "2 In–O", "bonds_made": "1 In–O"}, "atoms_within_3.5_Å_xyz": "O 0.51 0.51 -0.18; O -0.51 -0.51 0.18; In 0.38 -2.28 -0.56; In -0.07 1.61 -1.91; In -2.54 0.26 0.12; O 0.60 0.59 2.64; O -2.03 0.82 -1.91; In 2.00 1.81 1.64; O 1.87 -2.41 0.92; O -2.34 2.05 1.15; O 1.95 2.70 -0.31; O 2.04 -2.02 -1.82; In 1.78 -1.27 2.69", "its_own_atoms'_wavenumbers_cm⁻¹": [864, 532, 453, 257, 227, 169], "highest_filled_Kohn–Sham_level,_where_it's_over_the_valence_edge_and_lies_at_the_defect,_from_the_conduction_edge_eV": {"HSE06, relaxed": -1.9}, "to_add_for_a_free_energy_eV": {"against": "0.2 bar of O₂"}}, {"charge": "−1", "starting_structures": "17, of which 5 trapped their charge on other atoms", "its_anions": [{"atom": "O", "its_metals_(and_how_many_O_each_has)": "In at 2.09 Å (5 O), In at 2.11 Å (5 O), In at 2.21 Å (6 O)", "Bader_charge_e": -1.03, "spin": 0.42}], "atoms_with_at_least_0.1_of_the_hole's_spin": [{"atom": "O", "its_metals_(and_how_many_O_each_has)": "In at 2.12 Å (6 O), In at 2.13 Å (5 O), In at 2.17 Å (6 O)", "Bader_charge_e": -1.04, "spin": 0.43, "is_the_defect's_own_atom": false}, {"atom": "O", "its_metals_(and_how_many_O_each_has)": "In at 2.09 Å (5 O), In at 2.11 Å (5 O), In at 2.21 Å (6 O)", "Bader_charge_e": -1.03, "spin": 0.42, "from_the_first_Å": 2.29, "is_the_defect's_own_atom": true}], "from_the_chosen_site_Å": 5.62, "film's_change": {"furthest_move": "In by 1.43 Å", "move_over_0.5_Å": "3 In and 5 O", "bonds_broken": "6 In–O", "bonds_made": "9 In–O"}, "atoms_within_3.5_Å_xyz": "O 0.00 0.00 0.00; In 1.02 -0.48 1.75; In 0.89 -0.03 -1.91; In -2.16 -0.24 -0.42; O 0.97 -2.05 0.30; O -1.11 0.77 -2.19; O -2.27 0.84 1.43; O -1.86 -2.23 -0.96; O 2.60 0.77 1.58; O 2.63 1.17 -1.33; O -0.01 0.15 3.44; In -0.78 2.81 -1.92", "of_which_the_images'_correction_in_r²SCAN_eV": 0.02, "the_hole_as_it_relaxed_in_HSE06_directly,_with_that_method's_lengths_and_spins": {"its_anions": [{"atom": "O", "its_metals_(and_how_many_O_each_has)": "In at 2.09 Å (5 O), In at 2.10 Å (5 O), In at 2.20 Å (6 O)", "spin": 0.43}], "atoms_with_at_least_0.1_of_the_hole's_spin": [{"atom": "O", "its_metals_(and_how_many_O_each_has)": "In at 2.13 Å (5 O), In at 2.14 Å (6 O), In at 2.18 Å (6 O)", "spin": 0.48, "is_the_defect's_own_atom": false}, {"atom": "O", "its_metals_(and_how_many_O_each_has)": "In at 2.09 Å (5 O), In at 2.10 Å (5 O), In at 2.20 Å (6 O)", "spin": 0.43, "from_the_first_Å": 2.23, "is_the_defect's_own_atom": true}], "from_the_chosen_site_Å": 5.59, "from_the_other_charges'_forms_Å": {"0": 6.8, "−2": 0.7}, "film's_change": {"furthest_move": "O by 1.27 Å", "move_over_0.5_Å": "3 O and 2 In", "bonds_broken": "5 In–O", "bonds_made": "3 In–O"}}}, {"charge": "−2", "starting_structures": "57", "it_is": "an oxide ion", "its_anions": [{"atom": "O", "its_metals_(and_how_many_O_each_has)": "In at 2.10 Å (6 O), In at 2.15 Å (5 O), In at 2.24 Å (6 O)", "Bader_charge_e": -1.25}], "from_the_chosen_site_Å": 5.42, "film's_change": {"furthest_move": "In by 1.38 Å", "move_over_0.5_Å": "3 In and 4 O", "bonds_broken": "5 In–O", "bonds_made": "10 In–O"}, "atoms_within_3.5_Å_xyz": "O 0.00 0.00 0.00; In 0.98 -0.81 -1.67; In 0.94 -1.02 1.64; In -2.06 -0.82 -0.35; O -1.14 -0.05 -2.30; In -0.70 1.98 -1.78; O 1.02 -2.56 0.20; O -2.29 0.18 1.55; O 2.75 0.46 -1.26; O 2.65 0.11 1.63; O 1.10 2.94 -0.52; In 2.74 1.82 0.39; O -1.90 2.84 -0.20; O -1.78 -2.82 -0.87; O 0.05 -0.44 3.44", "its_own_atoms'_wavenumbers_cm⁻¹": [500, 446, 301], "highest_filled_Kohn–Sham_level,_where_it's_over_the_valence_edge_and_lies_at_the_defect,_from_the_conduction_edge_eV": {"HSE06, relaxed": -1.83}, "of_which_the_images'_correction_in_r²SCAN_eV": 0.21, "to_add_for_a_free_energy_eV": {"against": "0.2 bar of O₂"}}], "between_the_charges'_forms_in_r²SCAN_Å": {"0 and −1": 6.8, "0 and −2": 6.4, "−1 and −2": 0.7}, "levels_from_the_conduction_edge_eV": {"(0/−2)": {"HSE06, relaxed": -0.53}, "(0/−1)": {"HSE06, relaxed": -0.18}, "(−1/−2)": {"HSE06, relaxed": -0.88}}, "those_levels_over_the_valence_edge_eV": {"(0/−2)": {"HSE06, relaxed": 1.62}, "(0/−1)": {"HSE06, relaxed": 1.97}, "(−1/−2)": {"HSE06, relaxed": 1.26}}, "correlation_energy_U,_the_second_electron's_level_less_the_first's_eV": {"HSE06, relaxed": -0.7}, "stablest_of_these_charges_at_the_conduction_edge,_before_any_hop": {"r²SCAN": "−2", "HSE06": "−2", "DD-PBE0": "−2", "HISS": "−2", "HSE06, relaxed": "−2"}, "those_methods_agree_on_it": true, "notes": ["At charge −2, this is the form into which it settled while its hops were searched, 0.13 eV under the first search's lowest in r²SCAN."], "note_on_the_runs": "A run of rough relaxations has up to four, with the time of all and the steps of the longest.", "run_times": ["rough r²SCAN relaxations of a search, in our DFT code, 55 runs (180 to 181 atoms): 150 to 1,767 s each on 4 vCPUs (AMD EPYC, Intel Xeon).", "relaxations with a learned potential, and not DFT, 2 runs (181 atoms): 7 s each on one shared H100.", "r²SCAN relaxation and single point, in our DFT code, 9 runs (180 to 181 atoms): 193 to 1,515 s each on 8 vCPUs (AMD EPYC, Intel Xeon).", "single points in HSE06, DD-PBE0, HISS, with the search for lower states, in our DFT code, 5 runs (181 atoms): 43 to 128 s each on one H100.", "HSE06 relaxation and single point, in our DFT code, 8 runs (180 to 181 atoms): 21 to 73 s each on one H100.", "r²SCAN force constants by finite differences, in our DFT code, 4 runs (180 to 181 atoms): 312 to 531 s each on 8 vCPUs (AMD EPYC, Intel Xeon).", "the molecule O₂ in each method, in our DFT code (2 atoms): 53 s on one H200.", "rough r²SCAN relaxations of a search, in our DFT code (180 atoms): 52 s on 8 vCPUs (AMD EPYC).", "r²SCAN relaxation and single point, in our DFT code (180 atoms): 17 s on one H200.", "single points in HSE06, DD-PBE0, HISS, with the search for lower states, in our DFT code (180 atoms): 46 s on one H200.", "single points in r²SCAN, HSE06, DD-PBE0, HISS, with the search for lower states, in our DFT code (180 atoms): 144 s on one H200.", "single points in HSE06, with the search for lower states, in our DFT code (180 atoms): 45 s on one H200."]}